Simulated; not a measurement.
{"formula": "La2Pt15Ag2", "space_group": "R-3m", "property": "Bader charges", "method": {"name": "r²SCAN, with Bader's analysis of the density", "program": "our DFT code", "known_error": "In our tests on over 100 crystals, our DFT code's and VASP's mean charges of an element differed by 0.01 e in the median, and by about 0.3 e at most, in perchlorates, where our DFT code's match a calculation with all the electrons."}, "notes": ["Sites are numbered by element in the order of the structure's list, and are given only where an element's atoms differ by 0.05 e or more.", "A Bader charge is not an oxidation state: in a salt it's usually smaller, and in an alloy it also counts how the atoms share the space.", "Our own script averages the atoms' charges, and gives any maximum of the density on a bond between two like atoms of a non-metal or metalloid to those atoms.", "Electrons between the atoms, as in an electride, count as an atom's unless the density has a maximum there.", "The values leave out spin–orbit coupling."], "values": {"mean_charges_e": {"La": 1.81, "Pt": -0.28, "Ag": 0.28}, "charges_of_unlike_sites_e": {"Pt1": -0.23, "Pt2": -0.28, "Pt3": -0.3}, "mean_basin_volumes_Å3": {"La": 19.7, "Pt": 17.6, "Ag": 15.7}}, "structure": {"cell": {"a": 9.337, "c": 13.329}, "sites": [["La", "6c", 0, 0, 0.3436], ["Pt", "9d", 0.5, 0, 0.5], ["Pt", "18f", 0.3138, 0, 0], ["Pt", "18h", 0.165, 0.835, 0.4921], ["Ag", "6c", 0, 0, 0.0995]], "relaxed_in": "r²SCAN", "starting_structure": "a calculated one from the Alexandria database"}, "ground_state": {"method": "r²SCAN", "program": "our DFT code", "energy_above_hull_meV_per_atom": 24, "magnetic_order": "none"}, "run_times": {"this_property": ["Our DFT code, r²SCAN single point with Bader charges (19 atoms, 7×7×7 k-mesh): 42 s on 16 vCPUs (Intel Xeon)."]}}